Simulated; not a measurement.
{"formula": "Tl6SeI4", "space_group": "P4/mnc", "property": "relaxed structure and ground state", "method": {"name": "AM05", "program": "VASP 6.6.1", "in_general": "The crystal is relaxed with density functional theory in VASP, a plane-wave PAW code, using AM05, a GGA functional, with spin. DFT starts from a learned potential's guess (PET-MAD or PET-OMat) where that lies near the starting structure, and from the starting structure too where the guess goes far. A few collinear magnetic orders are tried wherever a moment survives, and the relaxation keeps the starting symmetry unless such an order lowers it. All this is at 0 K, for perfectly ordered crystals, without zero-point energy, spin–orbit coupling, a Hubbard U or long-range dispersion forces. VASP gives the energies, forces and stresses, and our own optimiser moves the atoms and the cell, with the stress corrected for the finite cutoff.", "caveats": ["Spin–orbit coupling, which is left out, may narrow this gap. In our tests on 202 insulators with thallium, pooled over methods from PBE and r²SCAN to hybrids and G₀W₀, it took 0.15 eV off the gap in the median, and up to 1.0."]}, "structure": {"cell": {"a": 9.344, "c": 9.798}, "sites": [["Tl", "4e", 0, 0, 0.3025], ["Tl", "8h", 0.0901, 0.3112, 0], ["Se", "2a", 0, 0, 0], ["I", "8g", 0.1762, 0.6762, 0.25]], "relaxed_in": "AM05", "starting_structure": "a measured one from the Crystallography Open Database", "before_relaxation": {"space_group": "P4/mnc", "cell": {"a": 9.178, "c": 9.675}, "sites": [["Tl", "4e", 0, 0, 0.3054], ["Tl", "8h", 0.1095, 0.317, 0], ["Se", "2a", 0, 0, 0], ["I", "8g", 0.163, 0.663, 0.25]]}}, "values": {"volume_Å3_per_atom": 38.89, "density_g_per_cm3": 7.04, "formation_energy_eV_per_atom": -0.534, "band_gap_eV": 1.59, "least_direct_gap_eV": 1.59, "magnetic_order": "none"}, "measured": ["Measured at an unlisted temperature: a = 9.178 Å and c = 9.675 Å (Johnsen et al., Journal of the American Chemical Society, 2011; COD 4106340). The relaxed volume is 5.0% larger. In the measured cell, the relaxed fractional coordinates put every atom within 0.19 Å of its measured place."], "notes_on_the_results": {"notes": ["Relaxed Tl₆SeI₄: space group P4/mnc, 22 atoms in the primitive cell, 38.89 Å³ per atom, 7.04 g/cm³", "Neighbours: Tl1 has 1 Se at 2.96 Å and 4 I at 3.48 Å. Tl2 has 1 Se at 3.03 Å and 4 I (2 at 3.49 and 2 at 3.52 Å). Se has 6 Tl (2 at 2.96 and 4 at 3.03 Å). I has 6 Tl (2 at 3.48, 2 at 3.49 and 2 at 3.52 Å). The shortest Tl–Tl distance is 3.87 Å.", "Formation energy: −0.534 eV per atom, from hcp Tl (space group P6_3/mmc), trigonal Se (space group P3_121) and solid I₂ (space group Cmce).", "Magnetism: no moments survive from a start with parallel spins.", "Band gap (AM05): 1.59 eV, direct, at Γ. Spin–orbit coupling, which is left out, may narrow this gap. In our tests on 202 insulators with thallium, pooled over methods from PBE and r²SCAN to hybrids and G₀W₀, it took 0.15 eV off the gap in the median, and up to 1.0."]}, "run_times": {"this_calculation": ["VASP, AM05 single point (22 atoms, 8 k-points, spin-polarised, light settings): 2.7 min on 32 vCPUs (AMD EPYC).", "The learned potential PET-OMat, finite-difference Hessian to precondition DFT's relaxation, 2 runs (22 atoms): 10 to 13 s each on 4 vCPUs (AMD EPYC).", "VASP, AM05 relaxation, 2 runs (22 atoms): 6.3 min (8 k-points, 5 steps) and 7.6 min (36 k-points, 3 steps) on 32 vCPUs (AMD EPYC).", "VASP, AM05 single point with band energies (22 atoms, 3×3×3 k-mesh, bands at 57 k-points): 8.6 min on 32 vCPUs (AMD EPYC).", "Together these used 13 vCPU-hours."]}}